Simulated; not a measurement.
{"formula": "HfTi3In3", "space_group": "P6_3/m", "property": "electric field gradients and quadrupole couplings", "method": {"name": "r²SCAN", "program": "dft", "known_error": "In our tests on 74 crystals, none a known magnet or with a U, 83 quadrupole couplings lay typically 10% from the measured ones, but small ones can be far off, and in four salts with nearly degenerate d orbitals Fe's Mössbauer splittings were mostly 1.6 to 3 times too large."}, "notes": ["The gradients are for atoms at rest. Vzz is the tensor's principal value of largest size. A coupling is the size of eQVzz/h, for the isotope's tabulated quadrupole moment Q (Stone, IAEA, INDC(NDS)-0833, 2021).", "Spin–orbit coupling is left out, which can move the gradients at and beside Hf and In. In our tests it moved some heavy elements' by next to nothing, and Bi's in Bi₂Se₃ by over half.", "The remaining notes are on the crystal's structure and ground state.", "r²SCAN can give a metal moments that are too large, or that the real one lacks, and can choose the wrong order."], "caution": "Some of these results are doubtful; see the notes after them.", "structure": {"cell": {"a": 8.147, "c": 4.827}, "sites": [["Hf", "2c", "1/3", "2/3", 0.25], ["Ti", "6h", 0.0224, 0.2203, 0.25], ["In", "6h", 0.4515, 0.3708, 0.25]], "relaxed_in": "r²SCAN", "starting_structure": "a calculated one from the Alexandria database"}, "values": {"sites": {"Hf": {"Vzz_1e21_V_per_m2": 17.0, "asymmetry": 0.09, "isotope": "177Hf", "quadrupole_coupling_size_MHz": 1386, "highest_NQR_line_MHz": 297}, "Ti": {"Vzz_1e21_V_per_m2": 2.76, "asymmetry": 0.61, "isotope": "49Ti", "quadrupole_coupling_size_MHz": 16.5, "highest_NQR_line_MHz": 3.39}, "In": {"Vzz_1e21_V_per_m2": 4.73, "asymmetry": 0.23, "Vzz_axis": "at right angles to c", "isotope": "115In", "quadrupole_coupling_size_MHz": 88.3, "highest_NQR_line_MHz": 14.7}}}, "ground_state": {"method": "r²SCAN", "program": "dft", "energy_above_hull_meV_per_atom": 90, "magnetic_order": "antiferromagnetic"}, "notes_on_the_results": {"notes": ["By Löwdin's projections, In's p orbital along the axis of Vzz holds 0.78 electrons, and the two across it 0.84 each on average. These counts move charge from anions to cations, so they compare only between sites with like neighbours, and to about 0.03 electron. In our tests an imbalance of under 0.2 electron followed the gradient poorly.", "At Hf and Ti, a coarser mesh of k-points may change the gradient by up to a quarter, or by 0.04 × 10²¹ V/m² where it is small.", "The gradients are those of the magnetic state, whose order, uneven filling of the orbitals or slight distortion can give a site a gradient or an asymmetry that the structure's symmetry forbids. Where it makes a site's atoms differ, the largest is given. Vzz runs from +3.49 to +4.73 at In and from +2.37 to +2.76 at Ti. An NQR line leaves out the hyperfine field of that order, which would split it.", "The remaining notes are on the crystal's structure and ground state.", "In its magnetic order, a distortion shifts atoms by up to 0.02 Å, which is averaged out in the structure that is given."]}, "run_times": {"this_property": ["r²SCAN single point with electric field gradients, 2 runs (28 atoms, spin-polarised): 2.5 min (100 k-points) and 2.8 min (192 k-points) on 16 vCPUs.", "r²SCAN single point (28 atoms, 180 k-points, spin-polarised): 8.2 min on 16 vCPUs (Intel Xeon).", "Together these used 3.6 vCPU-hours."]}}